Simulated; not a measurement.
{"formula": "Ge3TeSe2", "space_group": "P3m1", "property": "point defect", "of": {"defect": "F on Te's site"}, "method": {"name": "HSE06 supercell at one k-point, with the atoms held where r²SCAN+rVV10 left them after a search in PBEsol, and corrected for its size", "program": "VASP 6.6.1, with our DFT code for the band gap and the permittivities, our DFT code for the step to the valence-band top, and pydefect 0.10.1 for the correction", "known_error": "Twenty donors' levels were 0.13 eV from measured ones on average, but the eight deeper than 0.1 eV were 0.3 off and the worst 1.2. Any check of this hybrid's levels against measurement, here or in the notes, used r²SCAN's step from the supercell's highest filled level to the valence-band top. None was repeated with the hybrid's own step, which is used here. That step is calculated in our DFT code, and is taken to be the same in VASP."}, "notes": ["Charges from +1 to −1 were calculated, in a supercell of 54 atoms whose images lie 12.0 Å apart. There, at one mean-value k-point, away from Γ, VASP relaxed twelve defect structures with PBEsol, and then, with r²SCAN+rVV10, the best at each charge that the defect held. A relaxation stops, often at its first step in the second functional, once it is predicted to gain under 4 meV more in the first or 8 meV in the second, and that gain is counted. One that runs out of steps may have up to 50 meV left. The size correction (after Kumagai and Oba) uses a static permittivity of 35 to 99 by axis.", "Only the nearest neighbours are listed, so longer bonds may be left out.", "The remaining notes are on the crystal's structure and ground state.", "Without spin–orbit coupling, a narrow gap in r²SCAN+rVV10 of a compound of Sb, Te, Hg or Tl can be too wide as well as too narrow.", "With spin–orbit coupling a gap in r²SCAN+rVV10 is usually too narrow, so it needn't be nearer the real one than the gap without."], "caution": "Some of these results are doubtful; see the notes after them.", "structure": {"cell": {"a": 4.007, "c": 10.456}, "sites": [["Ge", "1a", 0, 0, 0], ["Ge", "1b", "1/3", "2/3", 0.323], ["Ge", "1c", "2/3", "1/3", 0.6801], ["Te", "1a", 0, 0, 0.4702], ["Se", "1b", "1/3", "2/3", 0.8038], ["Se", "1c", "2/3", "1/3", 0.1246]], "relaxed_in": "r²SCAN+rVV10", "starting_structure": "a calculated one from the Open Quantum Materials Database"}, "values": {"host_band_gap_eV": 0.69, "stable_charges": [1, -1], "transition_levels": [{"charges": "+1/-1", "above_valence_band_eV": 0.49, "below_conduction_band_eV": 0.21}]}, "ground_state": {"method": "r²SCAN+rVV10", "program": "our DFT code", "energy_above_hull_meV_per_atom": 55, "magnetic_order": "none"}, "notes_on_the_results": {"notes": ["VASP then ran HSE06 on three of the defect's structures and on the perfect cell, with the atoms held. Those are the states that were stable in r²SCAN or might become so, and the hybrid hasn't tested any other charge. The valence-band top is the perfect cell's highest level, moved by HSE06's own step from its k-point to the true top, and the gap of 0.7 eV is HSE06's by our DFT code. These values leave out spin–orbit coupling, which narrows the ground state's gap by 0.12 eV. The step from the perfect cell's highest filled level to the valence-band top is 0.16 eV, by two HSE06 runs in our DFT code on r²SCAN+rVV10's structures: the perfect supercell at its one k-point, and the crystal's own cell on a k-mesh. Having only one k-point shifts that level, usually downwards through the exact exchange, and counting the step from it cancels that error.", "As the Fermi level rises through the gap, the defect's charge goes from +1 to −1. (+1/−1) lies 0.49 eV above the valence-band top and 0.21 eV below the conduction-band bottom. It takes more than one electron at once (negative U), and there the charge 0 lies 0.21 eV higher by a hydrogen-like estimate.", "Counting from the valence-band top, the study from r²SCAN+rVV10's energies, in the same gap, has (+1/−1) at 0.38 eV.", "At a charge of +1, it has 2 Ge at 2.05 to 2.12 Å, where Te had 6 Ge at 2.78 to 3.19 Å (of which 4 Ge are now 3.14 to 3.98 Å away), and lies 0.9 Å off the site. At a charge of −1, it has 4 Ge at 1.95 to 3.23 Å, where Te had 6 Ge at 2.78 to 3.19 Å (of which 2 Ge are now 3.67 to 4.06 Å away), and lies 1.2 Å off the site, and one Ge atom has moved 1.4 Å towards the defect's site.", "In r²SCAN another spin lay about as low at a charge of −1. The hybrid wasn't run with that spin, so such a charge may be more stable than it seems here."]}, "run_times": {"this_property": ["Our DFT code, r²SCAN single point, 2 runs (6 atoms): 5 s (72 k-points) and 8 s (243 k-points) on 4 vCPUs.", "Our DFT code, r²SCAN single point with band energies (6 atoms, 192 k-points, bands at 124 k-points): 11 s on 16 vCPUs (Intel Xeon).", "Our DFT code, r²SCAN single point with band energies, 2 runs (6 atoms, 192 k-points): 6 s (bands at 15 k-points) and 14 s (bands at 39 k-points) on 4 vCPUs.", "Our DFT code, HSE06 single point with band energies, 2 runs (6 atoms, 144 k-points): 58 s (bands at 1 k-point) and 1.9 min (bands at 5 k-points) on 16 vCPUs.", "Our DFT code, r²SCAN single point with band energies (6 atoms, 144 k-points, bands at 4 k-points): 9 s on 4 vCPUs (Intel Xeon Platinum 8488C).", "Our DFT code, r²SCAN DFPT Γ-point phonons, permittivity and Born charges with their ground state (6 atoms, 243 k-points, 1,125-point k-mesh for the density and further k-points of its own for the field's response): 12 min on 4 vCPUs (Intel Xeon Platinum 8488C).", "pydefect, finite-size charge corrections, 14 runs: 2 to 3 s each on 4 vCPUs, summing to 35 s.", "Our DFT code, HSE06 single point of the perfect supercell for the step to the valence-band top (54 atoms, 1 k-point): 16 s on 16 vCPUs (Intel Xeon).", "Our DFT code, HSE06 single point with band edges for the step to the valence-band top (6 atoms, 147 k-points): 78 s on 16 vCPUs (Intel Xeon).", "Its runs, timed or not, include those on the perfect crystal, and the semilocal search for the defect's structures."]}}